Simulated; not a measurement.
{"formula": "YSe", "space_group": "P6_3/mmc", "property": "optical response and colour of a metal", "method": {"name": "r²SCAN", "program": "dft", "known_error": "In our tests on 21 metals, its reflectance near 633 nm missed the measured one by 4 percentage points in the median, but by 19 to 28 in copper, TiN and AuAl₂, and in an earlier test by 38 in VN."}, "notes": ["The spectrum is that of independent particles, without local fields or spin–orbit coupling. The free electrons' damping isn't calculated, but taken as 0.1 eV. The transitions between bands are smeared by 0.1 eV, and their lifetimes, which would smooth peaks and dips, are left out.", "A reflectance is a flat surface's at normal incidence, and the colour is that of its mirror reflection in daylight. They and ε are means over polarisations. The film is free-standing and has that mean ε, and the sunlight is AM1.5G. The sphere is far smaller than the wavelength, and a value for a range is a mean over photon energy.", "The lowest plasmon is taken as the first energy at which ε₁ rises through zero with an ε₂ under 2, or under 5 if that zero is sharp. The strongest peak of energy loss can lie far higher."], "structure": {"cell": {"a": 4.011, "c": 13.836}, "sites": [["Y", "4f", "1/3", "2/3", 0.6164], ["Se", "2a", 0, 0, 0], ["Se", "2c", "1/3", "2/3", 0.25]], "relaxed_in": "r²SCAN", "starting_structure": "a calculated one from the Open Quantum Materials Database"}, "values": {"unscreened_plasma_energy_of_free_electrons_eV": 2.71, "least_unscreened_plasma_energy_over_polarisations_eV": 2.0, "polarisation_of_plasmon_and_onset": "across c", "lowest_plasmon_eV": 2.91, "interband_onset_eV": null, "width_of_clear_window_above_plasmon_eV": 0.0, "reflectance_percent": {"450 nm": 40, "550 nm": 60, "633 nm": 65, "650 nm": 64}, "permittivity_at_633_nm": {"ε1": -8.6, "ε2": 8.9}, "interband_ε2": {"0.5 eV": 57, "0.75 eV": 56, "1 eV": 32, "1.25 eV": 20, "1.5 eV": 19, "2 eV": 8.0, "3 eV": 1.7, "5 eV": 6.8}, "plasmonic_quality_−ε1/ε2_at_633_nm": 0.96, "colour_CIELAB": {"L*": 82, "a*": -2, "b*": 21, "C*": 21}, "sunlight_absorbed_by_an_opaque_piece_percent": 39, "daylight_through_a_10_nm_film_percent": 55, "width_of_hyperbolic_range_eV": 0.0, "absorption_of_a_small_sphere_in_water_um2_per_um3": {"400 to 700 nm": 46, "700 to 1350 nm": 6.9}, "mean_interband_ε2_from_800_to_2500_nm": 36}, "ground_state": {"method": "r²SCAN", "program": "dft", "energy_above_hull_meV_per_atom": 0, "magnetic_order": "none"}, "notes_on_the_results": {"notes": ["The free electrons' plasma energy is 2.71 eV (3.0 across c and 2.0 along c). The plasmon is given for light polarised across c, where the crystal conducts best. With the transitions between bands, the lowest plasmon lies at 2.91 eV, where that polarisation's ε₁ rises through zero and ε₂, with the free electrons' part, is 1.5. By axis, the lowest plasmons are: 2.91 eV across c and 3.24 eV (a zero at 0.24 eV is too damped) along c.", "For light polarised across c, the ε₂ of the transitions between bands is already over 1 at 0.3 eV, the lowest energy that is looked at, so no onset is given. It is over 1 at the plasmon, so no clear window, in which it would stay under 1, opens there.", "At 633 nm, depending on the polarisation, it reflects 62% across c and 71% along c, a contrast of 9 points.", "Between 0.5 and 5 eV, a small sphere of it in water absorbs with its most prominent peak at 2.64 eV, where its cross-section for each volume is 72 μm² per μm³ and ε is −3.7 + 3.9i for the polarisation that absorbs most. The sphere's plasmon needs ε₁ near −3.5 and a small ε₂.", "From 0.3 eV, the lowest energy that is looked at, to 1.40 eV, ε₁ is negative for one polarisation and positive for another, and that is the widest of several such stretches. But to count as hyperbolic it has to be larger in size than ε₂ in both, and no such range is 0.05 eV wide. Within that stretch it comes nearest at 1.20 eV, where ε is −23 + 15i across c and 15 + 31i along c."]}, "run_times": {"this_property": ["r²SCAN single point with independent-particle optics (8 atoms, 484 k-points, 130 bands, k·p interpolation between the k-points): 77 s on 4 vCPUs (AMD EPYC)."]}}